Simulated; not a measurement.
{"formula": "Mg4GeS6", "space_group": "Cc", "property": "refractive index and optical absorption", "method": {"name": "r²SCAN by independent particles, moved to HSE06's gap, without excitons, local fields, phonons or spin–orbit coupling", "program": "dft", "known_error": "In our tests on 54 crystals with direct gaps over 1.2 eV, it missed the refractive index measured below the gap by 3% on average, while Abbe numbers were about a quarter too high, and absorption near the edge was often only half the measured."}, "notes": ["The onsets share the error of HSE06's gap. In our tests on 150 semiconductors to which it gave 1 to 4 eV, HSE06 missed the measured gap by 0.3 eV on average, and was up to about 1 eV too narrow in ionic ones.", "The remaining notes are on the crystal's structure and ground state.", "The gap in r²SCAN is typically 20 to 30% too narrow, by our tests."], "structure": {"cell": {"a": 12.186, "b": 6.945, "c": 12.245, "beta": 110.26}, "sites": [["Mg", "4a", 0, 0.089, 0], ["Mg", "4a", 0.136, 0.3137, 0.3494], ["Mg", "4a", 0.3235, 0.385, 0.691], ["Mg", "4a", 0.3465, 0.1123, 0.0003], ["Ge", "4a", 0.0708, 0.2213, 0.7514], ["S", "4a", 0.123, 0.4786, 0.6768], ["S", "4a", 0.1395, 0.0423, 0.2034], ["S", "4a", 0.145, 0.2721, 0.9405], ["S", "4a", 0.3243, 0.2401, 0.5069], ["S", "4a", 0.3799, 0.2705, 0.1913], ["S", "4a", 0.4528, 0.2811, 0.887]], "relaxed_in": "r²SCAN", "starting_structure": "a calculated one from the Alexandria database"}, "values": {"refractive_index_at_long_wavelengths": 2.11, "electronic_permittivity": 4.45, "refractive_index_at_589_nm": 2.18, "refractive_index_at_589_nm_by_polarisation": {"at 20° from c": 2.16, "at 40° from a": 2.18, "along b": 2.19}, "birefringence_at_long_wavelengths": 0.023, "birefringence_at_589_nm": 0.026, "abbe_number": 23, "onset_of_direct_absorption_at_1_per_μm_eV": 4.0, "onset_above_band_gap_eV": 0.82, "onset_of_direct_absorption_at_10_per_μm_eV": 4.84, "direct_absorption_at_589_nm_per_μm": 0, "efficiency_of_an_ideal_solar_cell_0.5_μm_thick_by_direct_absorption_percent": 0.6}, "ground_state": {"method": "r²SCAN", "program": "dft", "energy_above_hull_meV_per_atom": 60, "magnetic_order": "none"}, "notes_on_the_results": {"notes": ["Every transition is moved up by 0.65 eV, which makes the least direct gap 3.18 eV, as in HSE06. That is also its band gap.", "The transition across r²SCAN's least direct gap, at Γ, is weak: its Kane energy 2|p|²/m is 0.16 eV, as a mean over polarisations. The first transition at that point whose mean Kane energy is 1 eV or more lies 1.15 eV higher.", "Direct absorption that is under 1 per μm, but can still matter in a thick piece, begins at the least direct gap of 3.18 eV.", "Some polarisation reaches 1 per μm at 3.88 eV, and at 4.17 eV all of them do, a spread of 0.29 eV. The first polarisation lies at 4° from a and the last nearly perpendicular to the ab plane, 89° apart.", "Up to 10 eV, the mean ε₂, smoothed, has a peak of 8.8 at 7.8 eV.", "Sunlight (AM1.5G) offers 1.1 mA/cm² above the band gap of 3.18 eV, of which a film 500 nm thick on a mirror, with no reflection at its front, absorbs 0.2. With only the radiative loss of a perfect absorber with that gap, a film's efficiency would be 0.6%."]}, "run_times": {"this_property": ["HSE06 single point with band energies (22 atoms, 24 k-points, bands at 2 k-points): 40 s on 32 vCPUs (AMD EPYC).", "r²SCAN single point with independent-particle optics, 2 runs (22 atoms, 32 k-points): 41 s (1 k-point for the optics, 42 empty bands) and 22 min (91 empty bands) on 4 vCPUs (AMD EPYC).", "Together these used 1.8 vCPU-hours."]}}